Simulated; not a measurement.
{"formula": "BiInO3", "space_group": "C2/c", "property": "Bader charges", "method": {"name": "r²SCAN, with Bader's analysis of the density", "program": "our DFT code", "known_error": "In our tests on over 100 crystals, our DFT code's and VASP's mean charges of an element differed by 0.01 e in the median, and by about 0.3 e at most, in perchlorates, where our DFT code's match a calculation with all the electrons."}, "notes": ["A Bader charge is not an oxidation state: in a salt it's usually smaller, and in an alloy it also counts how the atoms share the space.", "Our own script averages the atoms' charges, and gives any maximum of the density on a bond between two like atoms of a non-metal or metalloid to those atoms.", "The values leave out spin–orbit coupling.", "The remaining notes are on the crystal's structure and ground state.", "With spin–orbit coupling a gap in r²SCAN is usually too narrow, so it needn't be nearer the real one than the gap without."], "values": {"mean_charges_e": {"Bi": 1.87, "In": 1.97, "O": -1.28}, "mean_basin_volumes_Å3": {"Bi": 20.2, "In": 11.8, "O": 13.7}}, "structure": {"cell": {"a": 10.071, "b": 5.975, "c": 10.284, "beta": 108.75}, "sites": [["Bi", "8f", 0.1358, 0.1796, 0.6345], ["In", "4c", 0.25, 0.25, 0], ["In", "4e", 0, 0.2477, 0.25], ["O", "8f", 0.0799, 0.1714, 0.081], ["O", "8f", 0.1489, 0.0361, 0.8307], ["O", "8f", 0.1651, 0.4586, 0.3674]], "relaxed_in": "r²SCAN", "starting_structure": "a calculated one from the Alexandria database"}, "ground_state": {"method": "r²SCAN", "program": "our DFT code", "energy_above_hull_meV_per_atom": 30, "magnetic_order": "none"}, "notes_on_the_results": {"notes": ["The remaining notes are on the crystal's structure and ground state.", "The crystal's relaxation began in space group Cc with 20 atoms in the primitive cell, and ended within 0.03 Å of the higher symmetry of space group C2/c.", "Without spin–orbit coupling, a wide gap in r²SCAN of an oxide of Bi is typically within about 10% of the measured edge of absorption."]}, "run_times": {"this_property": ["Our DFT code, r²SCAN single point with Bader charges (20 atoms, 147 k-points): 17 s on 16 vCPUs (AMD EPYC)."]}}